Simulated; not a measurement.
{"formula": "Sc5TiP6", "space_group": "C2/m", "property": "Bader charges", "method": {"name": "r²SCAN, with Bader's analysis of the density", "program": "our DFT code", "known_error": "In our tests on over 100 crystals, our DFT code's and VASP's mean charges of an element differed by 0.01 e in the median, and by about 0.3 e at most, in perchlorates, where our DFT code's match a calculation with all the electrons."}, "notes": ["A Bader charge is not an oxidation state: in a salt it's usually smaller, and in an alloy it also counts how the atoms share the space.", "Our own script averages the atoms' charges, and gives any maximum of the density on a bond between two like atoms of a non-metal or metalloid to those atoms.", "Electrons between the atoms, as in an electride, count as an atom's unless the density has a maximum there."], "structure": {"cell": {"a": 6.435, "b": 11.142, "c": 6.435, "beta": 109.46}, "sites": [["Sc", "2a", 0, 0, 0], ["Sc", "4g", 0, 0.3311, 0], ["Sc", "4h", 0, 0.1661, 0.5], ["Ti", "2d", 0, 0.5, 0.5], ["P", "4i", 0.2577, 0, 0.7456], ["P", "8j", 0.2436, 0.3376, 0.7441]], "relaxed_in": "r²SCAN", "starting_structure": "a calculated one from the Alexandria database"}, "values": {"mean_charges_e": {"Sc": 1.69, "Ti": 1.64, "P": -1.68}, "mean_basin_volumes_Å3": {"Sc": 10.4, "Ti": 10.1, "P": 25.9}}, "ground_state": {"method": "r²SCAN", "program": "our DFT code", "energy_above_hull_meV_per_atom": 19, "magnetic_order": "none"}, "run_times": {"this_property": ["Our DFT code, r²SCAN single point with Bader charges (12 atoms, 8×8×8 k-mesh): 17 s on 16 vCPUs (AMD EPYC)."]}}